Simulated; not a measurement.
{"formula": "Ba2CrSnO6", "space_group": "I4/mmm", "property": "electric field gradients and quadrupole couplings", "method": {"name": "r²SCAN+U (U = 1 eV on Cr)", "program": "dft", "known_error": "In our tests on 74 crystals, none a known magnet or with a U, 83 quadrupole couplings lay typically 10% from the measured ones, but small ones can be far off, and in four salts with nearly degenerate d orbitals Fe's Mössbauer splittings were mostly 1.6 to 3 times too large."}, "notes": ["The gradients are for atoms at rest. Vzz is the tensor's principal value of largest size. A coupling is the size of eQVzz/h, for the isotope's tabulated quadrupole moment Q (Stone, IAEA, INDC(NDS)-0833, 2021). A site's number counts its element's sites in the structure's order.", "Spin–orbit coupling is left out, which can move the gradients at and beside Sn. In our tests it moved some heavy elements' by next to nothing, and Bi's in Bi₂Se₃ by over half.", "The gradients are those of the magnetic state, whose order, uneven filling of the orbitals or slight distortion can give a site a gradient or an asymmetry that the structure's symmetry forbids. Where it makes a site's atoms differ, the largest is given. An NQR line leaves out the hyperfine field of that order, which would split it.", "The remaining notes are on the crystal's structure and ground state.", "r²SCAN+U can choose the wrong magnetic order, or give one to a crystal that really has none.", "With a U, an order of the d orbitals can distort a crystal far more than it really does."], "caution": "The crystal's structure or ground state is in some doubt; see the notes after the results.", "structure": {"cell": {"a": 5.667, "c": 8.144}, "sites": [["Ba", "4d", 0, 0.5, 0.25], ["Cr", "2a", 0, 0, 0], ["Sn", "2b", 0, 0, 0.5], ["O", "4e", 0, 0, 0.2486], ["O", "8h", 0.2392, 0.2392, 0]], "relaxed_in": "r²SCAN+U (U = 1 eV on Cr)", "starting_structure": "a calculated one from the Alexandria database"}, "values": {"sites": {"Ba": {"Vzz_1e21_V_per_m2": 3.87, "asymmetry": 0.0, "isotope": "137Ba", "quadrupole_coupling_size_MHz": 22.1, "highest_NQR_line_MHz": 11.1}, "Cr": {"Vzz_1e21_V_per_m2": -6.83, "asymmetry": 0.0, "isotope": "53Cr", "quadrupole_coupling_size_MHz": 24.8, "highest_NQR_line_MHz": 12.4}, "Sn": {"Vzz_1e21_V_per_m2": -6.22, "asymmetry": 0.02}, "O1": {"Vzz_1e21_V_per_m2": 11.3, "asymmetry": 0.0, "Vzz_axis": "along c (along its bonds to Cr and Sn)", "isotope": "17O", "quadrupole_coupling_size_MHz": 6.98, "highest_NQR_line_MHz": 2.09}, "O2": {"Vzz_1e21_V_per_m2": 9.25, "asymmetry": 0.45, "Vzz_axis": "at right angles to c (along its bonds to Cr and Sn)", "isotope": "17O", "quadrupole_coupling_size_MHz": 5.72, "highest_NQR_line_MHz": 1.66}}}, "ground_state": {"method": "r²SCAN+U", "program": "dft", "energy_above_hull_meV_per_atom": 78, "magnetic_order": "antiferromagnetic"}, "notes_on_the_results": {"notes": ["By Löwdin's projections, O1's p orbital along the axis of Vzz holds 1.51 electrons, and the two across it 1.76 each on average; O2's p orbital along the axis of Vzz holds 1.53 electrons, and the two across it 1.73 each on average. These counts move charge from anions to cations, so they compare only between sites with like neighbours, and to about 0.03 electron. In our tests such counts followed large changes of a gradient, but not always those of about 10%.", "The remaining notes are on the crystal's structure and ground state.", "The crystal's structure is within 0.1 Å of space group Fm-3m.", "The crystal's relaxation began in space group Fm-3m with 10 atoms in the primitive cell, and didn't keep that symmetry.", "The electrons with a U may settle in several states, and this is the lowest that a search found in this cell.", "In our tests on oxides of tetravalent or pentavalent Cr, so narrow a gap in r²SCAN with a U was typically a quarter of HSE06's. So it may be several times too narrow, though the only one that we could set against measurement was too wide."]}, "run_times": {"this_property": ["r²SCAN+U single point with electric field gradients (40 atoms, 128 k-points, spin-polarised): 2.8 min on 16 vCPUs (AMD EPYC).", "r²SCAN+U single point (40 atoms, 128 k-points, spin-polarised): 4.2 min on 16 vCPUs (AMD EPYC).", "Together these used 1.9 vCPU-hours."]}}